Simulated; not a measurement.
{"formula": "Mn2AlO4", "space_group": "Pnma", "property": "magnetic ground state among collinear orders", "method": {"name": "r²SCAN+U (U = 1.7 eV on Mn)", "program": "dft", "known_error": "On oxides and halides with a U in our tests, it told rightly whether a magnet has a net moment or is an antiferromagnet in 158 of 184, missed measured ordered moments by 0.3 μB on average, and gave an order to 10 of 11 that really have none. Its competing phases and elements may have used any of our builds. Put on one zero, their energies agreed within 0.13 meV per atom in nine of ten, but about one magnetic run in fifty ended in another state."}, "notes": ["The moments are spins alone, and a site's is that within a sphere whose radius is about 0.4 of its atom's shortest bond.", "A label such as Mn1 counts that element's sites, in the structure's order.", "In our tests on oxides, the gap in r²SCAN with a U missed measured ones by 0.5 eV on average, and was about as often too wide as too narrow."], "caution": "Some of these results are doubtful; see the notes after them.", "structure": {"cell": {"a": 10.249, "b": 6.226, "c": 4.915}, "sites": [["Mn", "4a", 0, 0, 0], ["Mn", "4c", 0.2213, 0.25, 0.4653], ["Al", "4c", 0.4106, 0.25, 0.9195], ["O", "4c", 0.0651, 0.25, 0.7572], ["O", "4c", 0.407, 0.25, 0.268], ["O", "8d", 0.1491, 0.5204, 0.2448]], "relaxed_in": "r²SCAN+U (U = 1.7 eV on Mn)", "starting_structure": "a calculated one from the Materials Project"}, "values": {"magnetic_order": "antiferromagnetic", "kind_of_order_is_decided_in_this_method": true, "net_moment_μB_per_formula_unit": 0.0, "site_moments_μB": {"Mn1": [3.49, -3.49], "Mn2": [4.19, -4.19], "O2": [0.05, -0.05]}, "list_of_orders": [{"order": "the ground state's order (spins opposed in none of the Mn1–Mn1 pairs at 3.11 Å, all of the Mn1–Mn2 pairs at 3.27 Å, none of the Mn2–Mn2 pairs at 5.51 Å and all at 5.56 Å)", "energy_meV_per_magnetic_atom": -1.8}, {"order": "parallel spins", "energy_meV_per_magnetic_atom": 0}, {"order": "spins opposed in none of the Mn1–Mn1 pairs at 3.11 Å, 1/4 of the Mn1–Mn2 pairs at 3.27 Å, half of the Mn2–Mn2 pairs at 5.51 Å and half at 5.56 Å", "energy_meV_per_magnetic_atom": 4.0}, {"order": "spins opposed in all of the Mn1–Mn1 pairs at 3.11 Å, half of the Mn1–Mn2 pairs at 3.27 Å, none of the Mn2–Mn2 pairs at 5.51 Å and all at 5.56 Å", "energy_meV_per_magnetic_atom": 21}]}, "ground_state": {"method": "r²SCAN+U", "program": "dft", "energy_above_hull_meV_per_atom": 95}, "notes_on_the_results": {"notes": ["By their coarse meshes of k-points, the list's energies can be several meV off.", "Another structure of this formula, one built by analogy in space group Imma, lies 74 meV per atom below the crystal.", "Spins are parallel out to 3.11 Å, and opposed in all of the Mn1–Mn2 pairs at 3.26 Å and in none at 3.58 Å.", "This is the lowest state found from 39 collinear starts. The list's distances and energies, per Mn, are from rougher runs with fewer k-points, on the structure relaxed from parallel spins. With the two compared states relaxed and with the full k-points, this state lies 2.1 meV per Mn below parallel spins. The list leaves out further states, from +6.4 up.", "The electrons with a U may settle in several states, and this is the lowest that a search found in this cell."]}}